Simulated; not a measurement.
{"formula": "SrSb", "space_group": "P-62m", "property": "plasma frequency and Fermi velocity", "method": {"name": "r²SCAN+rVV10", "program": "The DFT code and BoltzTraP2 26.3.1", "known_error": "In our tests on 28 metals, its plasma frequencies missed the measured ones by 13% in the median and were mostly too high, most of all in the magnets Fe and FeSn, at 1.7 and 2.6 times the measured."}, "notes": ["BoltzTraP2 interpolated the bands from 128 irreducible k-points. The sums over the Fermi surface are at 300 K, without spin–orbit coupling. The plasma frequency is Drude's, unscreened. All electrons are taken to have one mean free path λ, which isn't calculated. Correlations that make electrons heavier are left out."], "caution": "Some of these results are doubtful; see the notes after them.", "values": {"plasma_frequency_eV": 0.27, "rms_fermi_velocity_1e5_m_per_s": 2.53, "resistivity_times_mean_free_path_1e-16_ohm_m2": null, "lowest_plasma_frequency_eV": 0.13, "highest_plasma_frequency_eV": 0.43, "resistivity_times_mean_free_path_along_best_axis_1e-16_ohm_m2": 916, "resistivity_times_mean_free_path_along_worst_axis_1e-16_ohm_m2": null}, "structure": {"cell": {"a": 8.823, "c": 6.603}, "sites": [["Sr", "3f", 0.3182, 0, 0], ["Sr", "3g", 0.6519, 0, 0.5], ["Sb", "2e", 0, 0, 0.2812], ["Sb", "4h", "1/3", "2/3", 0.2236]], "relaxed_in": "r²SCAN+rVV10", "starting_structure": "a calculated one, made by putting other elements into a structure from the Materials Project or the Crystallography Open Database and relaxing it with the learned potential PET-OMat"}, "ground_state": {"method": "r²SCAN+rVV10", "program": "dft", "energy_above_hull_meV_per_atom": 0, "magnetic_order": "none"}, "notes_on_the_results": {"notes": ["The plasma frequency is 0.13 eV in the ab plane and 0.43 along c, with a root mean square of 0.27. On their own k-mesh, these sums have 0.016 states per eV and atom at the Fermi level.", "The resistivity times λ is 5000 × 10⁻¹⁶ Ω m² in the ab plane and 916 along c, with a harmonic mean of 2000. A product of over 999 isn't given as a value, since it is only rough, and the k-mesh's noise can make it far too low.", "A plasma frequency under 0.2 eV may be mostly the k-mesh's noise.", "In this method it has few carriers, whose number rests on a slight overlap of the bands, so these figures are only rough.", "The remaining notes are on the crystal's structure and ground state.", "The ground state's bands, in r²SCAN+rVV10, touch or overlap only slightly, and that functional can close a real gap.", "Spin–orbit coupling takes the ground state's density of states at the Fermi level from 0.03 to 0.05 per eV per atom."]}, "run_times": {"this_property": ["r²SCAN+rVV10 single point with band energies, 5 runs (12 atoms, 150 k-points): from 15 s (bands at 24 k-points) to 43 s (bands at 320 k-points) on 16 vCPUs (AMD EPYC), summing to 2.6 min.", "BoltzTraP2, band interpolation and Boltzmann transport, 3 runs (12 atoms): from 2 s (4 bands, 24 irreducible k-points) to 3 s (5 bands, 60 irreducible k-points) on 4 vCPUs (AMD EPYC), summing to 7 s.", "Together these used 42 vCPU-minutes."]}}